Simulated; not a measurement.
{"material": "amorphous SiO₂/largely crystalline HfO₂ with an oxide layer of 75% Ge and 25% Sr", "family": "dipole layers between amorphous silica and largely crystalline hafnia", "design": {"dopant": "Ge", "codopant": "Sr", "share": 25}, "added_cations_1e14_per_cm2": {"Ge": 5.44, "Sr": 1.81}, "method": "Learned potentials made this structure. NEP89 quenched the two films, and PET-MAD relaxed them, and then, with every mass set to 25 u, melted the middle of the stack at 5000 K, held it at 3200 K for 4.5 ps, cooled it to 1400 K in 9 ps and then to 100 K, and relaxed it. r²SCAN at 500 eV (PAW, Γ point, dipole correction) then relaxed it for up to 12 steps, towards 0.12 eV/Å. Atoms tagged 0 stayed where the potentials put them, and those tagged 2 moved as one body. The undoped stacks' and crystalline oxides' values were calculated beforehand in the DFT code, with the same PAW files. A threshold shift is the vacuum step of a blank, which is the same stack with a layer of HfO₂, less this stack's.", "check_against_measurements": "This method missed its check: for six elements, differences between mean shifts were 0.32 V off, where 0.25 was allowed and predicting no change gives 0.44. That supports a large change's direction, and not its size. The other quantities are unchecked. No measured shift was compared for Ge. Measured with Sr alone, in other stacks: the most negative of five caps of unknown dose (Kirsch et al., Applied Physics Letters, 2008), whose shifts were 0.25 to 0.6 V in size (Sivasubramani et al., VLSI Symposium 2007).", "limits": "There is no silicon channel, gate metal or fixed charge, and the layer was put at the interface by hand. The potentials have no explicit long-range electrostatics. PET-MAD's energies favour large dipoles more than r²SCAN's do, so it probably exaggerates differences between layers. The slab's free faces can set its gap. The melt's height is fixed by an assumed volume for each oxide, which the added thickness mostly repeats.", "note": "This is one small glass. Its step scatters from glass to glass by 0.6 to 1.2 V, depending on the layer, so only the mean of many is a prediction. A state's shares are as the DFT code divides it among the atoms, and another division would give other shares.", "zero_of_the_shifts": "The blank only adds HfO₂ to HfO₂, which should shift nothing, yet its vacuum step lies 0.26 ± 0.05 V from that of the stack with no layer, for an unknown cause. So the zero of these shifts is unsure by about that much, and those from the blank were mostly more negative than the measured ones.", "threshold_shift_of_all_cells_V": {"mean": -0.5, "standard_error": 0.07, "cells": 128, "mean_from_the_stack_with_no_layer": -0.235}, "r2SCAN": {"vacuum_step_hafnia_less_silica_eV": -0.484, "slab_gap_eV": 3.438, "highest_filled_state_shares": {"O": 0.95, "Si": 0.0, "Hf": 0.04, "Ge": 0.01, "Sr": 0.0}, "lowest_empty_state_shares": {"O": 0.62, "Si": 0.08, "Hf": 0.02, "Ge": 0.25, "Sr": 0.02}, "threshold_shift_V": -1.46, "largest_force_left_eV_per_angstrom": 0.048, "dopants": {"Ge": {"effective_coordination_number": 4.19, "oxygen_bond_angstrom": 1.774, "share_of_its_oxygens_on_Si": 0.45, "share_of_its_oxygens_on_Hf": 0.35}, "Sr": {"effective_coordination_number": 4.22, "oxygen_bond_angstrom": 2.545, "share_of_its_oxygens_on_Si": 0.33, "share_of_its_oxygens_on_Hf": 0.89}}, "Si_O_Si_bridges": 42, "oxygens_on_one_Si": 12, "O_O_bonds": 0}, "structure_from_the_learned_potentials": {"cell_angstrom": [10.5, 10.5, 29.0], "elements": "O O O O O Si Si O Si Si Si Si O O O O O O Si O O O Si O Si Si O Si Si O O O O O O Si O O O O Si O O O O Si Si Si O O O Si Si Si O O O O O O O Si O O O Si O O Si Si O O Hf Hf O Hf Hf O Hf O O O O O Hf O O O O Hf O O Hf Hf Hf Hf Hf O Hf O O Hf Hf O O O O O O O O Hf O O Hf O Hf O O O O O Hf O O Hf O O O O O Hf O O O O Hf O Hf O O O Hf O Ge O O O O Sr O O O O O Ge Ge O O O Sr Ge O Ge O Ge", "tags": "1110001010101101001111000100110001011100111010110101001111011100011100002121211222111211111221211111222121112222222222212111111221222111211212221111111111111111111111", "positions_angstrom": [[5.996, 1.769, 11.958], [1.096, 7.905, 9.423], [9.143, 9.601, 10.372], [3.056, 2.138, 5.181], [9.836, 2.84, 7.474], [6.588, 8.017, 8.431], [9.126, 8.201, 11.181], [6.633, 6.939, 7.227], [2.651, 8.21, 9.132], [5.746, 5.693, 6.739], [4.566, 5.687, 13.019], [9.728, 3.36, 5.92], [1.748, 2.137, 11.949], [9.802, 7.752, 16.176], [7.892, 8.933, 8.276], [0.45, 2.164, 14.747], [4.562, 0.267, 6.349], [6.863, 2.815, 7.414], [6.214, 7.855, 11.532], [0.806, 10.281, 11.348], [4.925, 4.106, 13.157], [6.316, 7.492, 9.946], [1.737, 2.535, 6.015], [1.404, 1.349, 7.091], [3.181, 6.99, 6.594], [0.367, 6.484, 9.772], [0.522, 5.616, 8.423], [4.098, 9.515, 7.215], [6.704, 1.912, 10.484], [3.242, 0.372, 10.843], [2.936, 9.624, 8.367], [5.341, 8.984, 8.104], [10.031, 4.957, 6.045], [8.063, 2.789, 10.722], [1.696, 6.51, 6.193], [1.691, 1.002, 10.815], [3.371, 8.222, 10.557], [4.038, 6.368, 14.429], [3.284, 7.019, 8.229], [5.412, 4.876, 8.1], [5.878, 2.812, 13.22], [0.852, 1.55, 9.52], [5.77, 6.578, 12.43], [1.871, 3.975, 6.784], [3.353, 5.772, 11.969], [6.883, 3.196, 5.819], [2.469, 6.518, 15.025], [1.821, 5.567, 12.453], [3.531, 8.483, 6.092], [1.526, 6.634, 13.671], [0.426, 2.668, 5.059], [3.681, 9.449, 11.553], [5.512, 3.273, 8.214], [0.095, 1.511, 8.047], [9.347, 6.927, 10.171], [9.513, 1.433, 12.843], [0.999, 5.729, 11.072], [2.223, 5.393, 16.14], [6.562, 4.777, 5.69], [7.82, 0.538, 14.561], [7.194, 0.629, 9.622], [8.443, 10.209, 9.059], [9.449, 0.382, 7.949], [4.343, 6.039, 6.014], [8.344, 2.953, 5.212], [6.689, 1.284, 15.475], [5.574, 2.758, 9.714], [5.257, 9.161, 11.894], [0.892, 5.282, 6.885], [4.426, 1.811, 5.972], [4.299, 2.592, 7.395], [5.72, 2.302, 5.124], [7.46, 1.79, 23.511], [0.618, 2.966, 19.764], [2.207, 0.647, 23.93], [0.394, 7.852, 19.857], [3.959, 1.797, 23.51], [5.702, 9.461, 20.278], [9.158, 10.484, 18.365], [2.204, 5.9, 23.938], [0.456, 3.05, 21.932], [9.207, 8.34, 23.88], [7.729, 6.709, 18.043], [7.374, 3.438, 13.413], [3.942, 2.864, 19.801], [5.712, 0.646, 23.934], [5.691, 4.268, 20.24], [0.494, 9.152, 18.236], [1.875, 4.211, 13.385], [7.371, 2.953, 19.868], [1.246, 3.659, 17.999], [0.454, 5.576, 22.123], [3.955, 7.05, 23.508], [2.224, 0.252, 18.711], [9.208, 9.708, 22.401], [5.622, 5.473, 18.402], [7.547, 7.985, 19.796], [5.664, 1.726, 20.055], [0.764, 9.18, 16.2], [6.046, 5.249, 16.31], [9.205, 5.898, 23.941], [0.456, 1.793, 23.511], [5.708, 9.711, 22.405], [3.909, 1.465, 18.253], [5.707, 5.902, 23.937], [2.245, 9.404, 20.256], [9.969, 3.977, 12.516], [2.276, 1.725, 20.148], [7.459, 0.325, 22.113], [5.706, 3.089, 23.885], [9.208, 3.085, 23.893], [2.206, 9.714, 22.402], [2.204, 8.341, 23.874], [0.456, 8.302, 21.921], [7.458, 7.047, 23.51], [0.456, 0.328, 22.115], [9.206, 4.457, 22.418], [7.466, 3.048, 21.932], [5.703, 8.343, 23.88], [4.056, 9.441, 18.297], [3.958, 8.302, 21.922], [7.38, 9.353, 18.268], [2.226, 5.436, 18.275], [2.223, 6.902, 19.777], [0.203, 1.192, 18.885], [5.745, 0.254, 18.654], [2.233, 4.299, 20.253], [7.462, 8.297, 21.924], [3.956, 5.575, 22.125], [0.268, 6.329, 18.239], [3.96, 0.328, 22.118], [5.707, 4.463, 22.415], [2.209, 3.088, 23.885], [9.218, 9.52, 20.194], [9.244, 3.713, 20.204], [9.703, 0.193, 16.337], [0.455, 7.049, 23.507], [7.179, 4.049, 18.228], [3.979, 8.046, 19.756], [9.206, 0.642, 23.931], [9.195, 6.967, 20.235], [7.459, 5.574, 22.124], [2.204, 4.461, 22.414], [3.959, 3.05, 21.928], [0.974, 9.274, 12.728], [2.375, 8.005, 15.693], [1.985, 0.224, 16.688], [0.303, 9.931, 14.228], [7.756, 1.347, 18.725], [2.6, 2.695, 16.214], [10.32, 8.064, 12.276], [3.986, 4.205, 18.227], [5.766, 6.934, 19.842], [5.936, 0.32, 16.514], [9.017, 4.985, 16.247], [9.604, 0.834, 14.63], [8.637, 2.897, 12.353], [5.481, 1.923, 14.52], [4.042, 6.765, 17.974], [7.529, 2.555, 16.057], [4.8, 8.412, 16.18], [7.454, 4.242, 16.485], [2.742, 9.198, 12.9], [0.73, 2.899, 13.146], [7.732, 8.152, 11.996], [9.294, 6.456, 17.216]]}, "structure_after_r2SCAN": {"cell_angstrom": [10.5, 10.5, 29.0], "elements": "O O O O O Si Si O Si Si Si Si O O O O O O Si O O O Si O Si Si O Si Si O O O O O O Si O O O O Si O O O O Si Si Si O O O Si Si Si O O O O O O O Si O O O Si O O Si Si O O Hf Hf O Hf Hf O Hf O O O O O Hf O O O O Hf O O Hf Hf Hf Hf Hf O Hf O O Hf Hf O O O O O O O O Hf O O Hf O Hf O O O O O Hf O O Hf O O O O O Hf O O O O Hf O Hf O O O Hf O Ge O O O O Sr O O O O O Ge Ge O O O Sr Ge O Ge O Ge", "tags": "1110001010101101001111000100110001011100111010110101001111011100011100002121211222111211111221211111222121112222222222212111111221222111211212221111111111111111111111", "positions_angstrom": [[6.163, 1.84, 11.978], [1.086, 7.951, 9.336], [9.307, 9.608, 10.306], [3.056, 2.138, 5.181], [9.836, 2.84, 7.474], [6.588, 8.017, 8.431], [9.275, 8.268, 11.211], [6.633, 6.939, 7.227], [2.651, 8.221, 9.124], [5.746, 5.693, 6.739], [4.827, 5.769, 13.008], [9.728, 3.36, 5.92], [1.988, 2.286, 11.808], [10.39, 8.067, 16.237], [7.892, 8.933, 8.276], [0.78, 2.412, 14.654], [4.562, 0.267, 6.349], [6.863, 2.815, 7.414], [6.358, 7.9, 11.499], [0.94, 10.394, 11.349], [5.12, 4.178, 13.186], [6.385, 7.469, 9.932], [1.737, 2.535, 6.015], [1.404, 1.349, 7.091], [3.181, 6.99, 6.594], [0.447, 6.514, 9.776], [0.522, 5.616, 8.423], [4.098, 9.515, 7.215], [6.798, 1.919, 10.472], [3.367, 0.418, 10.729], [2.936, 9.624, 8.367], [5.341, 8.984, 8.104], [10.031, 4.957, 6.045], [8.198, 2.755, 10.588], [1.696, 6.51, 6.193], [1.823, 1.086, 10.75], [3.357, 8.256, 10.55], [4.377, 6.532, 14.38], [3.284, 7.019, 8.229], [5.412, 4.876, 8.1], [6.15, 2.939, 13.2], [0.883, 1.592, 9.497], [6.055, 6.591, 12.387], [1.871, 3.975, 6.784], [3.617, 5.876, 11.954], [6.883, 3.196, 5.819], [2.859, 6.807, 15.011], [2.08, 5.76, 12.445], [3.531, 8.483, 6.092], [1.865, 6.847, 13.673], [0.426, 2.668, 5.059], [3.785, 9.508, 11.473], [5.512, 3.273, 8.214], [0.095, 1.511, 8.047], [9.454, 6.922, 10.284], [9.858, 1.673, 12.798], [1.262, 5.921, 11.052], [2.661, 5.734, 16.18], [6.562, 4.777, 5.69], [8.259, 0.798, 14.592], [7.229, 0.576, 9.67], [8.479, 10.189, 9.065], [9.449, 0.382, 7.949], [4.343, 6.039, 6.014], [8.344, 2.953, 5.212], [7.178, 1.62, 15.508], [5.637, 2.738, 9.706], [5.356, 9.181, 11.785], [0.892, 5.282, 6.885], [4.426, 1.811, 5.972], [4.299, 2.592, 7.395], [5.72, 2.302, 5.124], [8.118, 2.173, 23.555], [1.25, 3.323, 19.82], [2.866, 1.03, 23.974], [1.024, 8.226, 19.914], [4.618, 2.18, 23.555], [6.337, 9.839, 20.328], [9.778, 10.854, 18.437], [2.862, 6.284, 23.982], [1.115, 3.433, 21.976], [9.866, 8.723, 23.924], [8.363, 7.014, 18.147], [7.622, 3.628, 13.199], [4.578, 3.243, 19.836], [6.37, 1.03, 23.978], [6.356, 4.667, 20.273], [1.111, 9.506, 18.261], [2.024, 4.387, 13.322], [8.009, 3.349, 19.903], [1.855, 4.02, 18.055], [1.113, 5.959, 22.168], [4.613, 7.434, 23.552], [2.861, 0.635, 18.743], [9.866, 10.091, 22.446], [6.248, 5.857, 18.432], [8.177, 8.34, 19.856], [6.307, 2.12, 20.108], [1.297, 9.535, 16.236], [6.654, 5.67, 16.321], [9.863, 6.282, 23.985], [1.115, 2.176, 23.555], [6.367, 10.094, 22.45], [4.542, 1.827, 18.317], [6.365, 6.286, 23.982], [2.886, 9.79, 20.29], [10.199, 4.114, 12.213], [2.912, 2.094, 20.189], [8.118, 0.708, 22.157], [6.365, 3.472, 23.93], [9.866, 3.468, 23.938], [2.865, 10.097, 22.446], [2.862, 8.725, 23.918], [1.114, 8.685, 21.965], [8.116, 7.43, 23.554], [1.114, 0.712, 22.16], [9.865, 4.84, 22.463], [8.125, 3.431, 21.976], [6.362, 8.726, 23.924], [4.679, 9.81, 18.348], [4.616, 8.686, 21.966], [8.027, 9.71, 18.338], [2.855, 5.802, 18.338], [2.859, 7.278, 19.83], [0.843, 1.565, 18.905], [6.384, 0.638, 18.732], [2.866, 4.671, 20.287], [8.12, 8.68, 21.968], [4.614, 5.958, 22.169], [0.89, 6.683, 18.309], [4.619, 0.712, 22.162], [6.365, 4.846, 22.46], [2.867, 3.471, 23.93], [9.882, 9.882, 20.245], [9.881, 4.093, 20.23], [10.233, 0.525, 16.376], [1.114, 7.432, 23.552], [7.716, 4.33, 18.194], [4.597, 8.423, 19.814], [9.864, 1.025, 23.976], [9.836, 7.339, 20.304], [8.117, 5.958, 22.168], [2.862, 4.844, 22.459], [4.617, 3.433, 21.973], [1.147, 9.394, 12.73], [2.851, 8.321, 15.615], [2.578, 0.555, 16.688], [0.629, 10.145, 14.231], [8.398, 1.726, 18.783], [2.841, 3.063, 16.126], [10.446, 8.205, 12.334], [4.614, 4.598, 18.281], [6.378, 7.32, 19.87], [6.527, 0.686, 16.621], [9.62, 5.297, 16.315], [10.014, 1.078, 14.656], [8.872, 3.022, 12.167], [5.906, 2.107, 14.563], [4.642, 7.144, 17.994], [8.031, 2.952, 15.904], [5.241, 8.804, 16.239], [8.021, 4.607, 16.476], [2.913, 9.341, 12.856], [0.927, 3.052, 12.976], [7.846, 8.31, 11.954], [9.913, 6.767, 17.293]]}, "run_times": ["melt and quench of 2 cells with the learned potential PET-MAD, 64 runs (166 atoms): 2,012 to 7,295 s each on 4 vCPUs (AMD EPYC, Intel Xeon).", "r²SCAN relaxation, 128 runs (166 atoms): 103 to 1,021 s each on 16 vCPUs (AMD EPYC, Intel Xeon).", "HSE06 single point, 4 runs (166 atoms): 735 to 802 s each on 16 vCPUs (AMD EPYC, Intel Xeon)."]}